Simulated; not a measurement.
{"pair": "Fe–As", "atomic_numbers": [26, 33], "series": ["Short-range repulsion between Fe and another atom", "Short-range repulsion between As and another atom"], "about": "The energy of two neutral atoms as they're pushed together, over that of the separate atoms in the same method. It sets how an ion scatters and slows in plasma etching, sputtering and implantation. Each value is that of the lowest electronic state found with the nuclei at rest. A real collision can be too fast to stay in that state, and can eject electrons, and in a solid the neighbours change the last few eV.", "method": "All-electron calculations in PySCF, spin-unrestricted, with scalar relativity (spin-free X2C), Gaussian nuclei, density fitting and no spin–orbit coupling. The basis is Dyall's uncontracted all-electron triple-zeta one, to which we added even-tempered diffuse functions, and d and f functions in its gaps. It has no counterpoise correction. Of the functionals, r²SCAN is the main one, and only ωB97M-V has a term for dispersion.", "search": "At each distance r²SCAN searched the spins and the numbers of filled σ, π, δ and φ orbitals, in the like double-zeta basis, with real orbitals and the symmetry C2v. It moved one electron at a time, tried the neighbouring distances' configurations and orbitals, and tried opposite spins on the two atoms. The other methods ranked up to twelve of its configurations within 2 eV of its lowest, in that basis. Its own lowest few and each of theirs were then run in the triple-zeta basis, where each method gives its lowest. They all start from r²SCAN's orbitals, so they can miss a state that it puts higher or lacks, as where Hartree–Fock would part the two spins further, or slide into another of the same symmetry. No solution's stability was tested, so one may be a saddle point, and too high. For each free atom, up to eight within 2 eV were run in every method. A d-block atom was also run from every high-spin filling of its s and d orbitals, and of their hybrids. Under about 100 eV, Hartree–Fock then made a like search of its own for the pair, and gives the lower of its two results. MP2 and CCSD(T) weren't run on that search's states.", "correlated_methods": "CCSD(T) is unrestricted MP2 in the triple-zeta basis, plus the difference between CCSD(T) and MP2 in the double-zeta one, without its highest empty orbitals. For the pair it's the lowest over the configurations that are lowest in r²SCAN, ωB97M-V or MP2. A run with an amplitude over 0.6 has broken down, and isn't counted, for the pair or for an atom. CCSD(T) also needs the same Hartree–Fock determinant in both bases. So under 100 eV it isn't given where a jump in the difference between their MP2 correlation energies suggests otherwise, as at about 0.2% of points. MP2 and CCSD(T) correlate the outer 13 of the 59 electrons, and are given only at distances where a gap still lies between those and the rest. In MP2 tests of four heavy pairs that freeze shallow shells, that raised the repulsion by up to 4% at 20 to 110 eV, and by up to 16% at a few eV.", "formulas": "ZBL, Kr–C and Molière aren't calculations of this pair. They're the general screened Coulomb formulas that simulators of sputtering and implantation use, with the last two on Firsov's screening length, as in SDTrimSP's manual (Mutzke et al., report IPP 2019-02).", "numerical_checks": "A sample of 89 pairs was searched again, about twice as widely. Atoms with open d shells are the hardest to search, and there is one such atom in 39 of those pairs, and two in 14. Of the sample's 1845 distances, the second search was over 0.05 eV lower at 5 (at worst by 0.08 eV, for Mg–La at 2.2 Å, or 4% of its energy of 2.11 eV), and the first at 4 (at worst by 0.12 eV, for Br–Zr at 2 Å, or 7.1% of its energy of -1.67 eV). At 24 test geometries of 12 pairs, a much finer grid, exact integrals on the same density, and dropping fewer nearly dependent functions each moved r²SCAN's repulsion by at most 0.004 eV, and at most 0.7%.", "lab_check": "This sort of pair hasn't been checked against measurements, which we have only for pairs of noble gases. Pairs of noble gases missed our check against 26 curves of 14 pairs, which were fitted to the scattering of fast beams between 1954 and 1974, and mostly come from one review (Leonas, Sov. Phys. Usp. 15, 266 (1973)). At the middles of those curves, from 0.4 to 78 eV, r²SCAN's closest approach is off by a mean 5.4% (the mark was 5%, the signed mean is +3.7% and the worst 13%), CCSD(T)'s by 5.4% and the ZBL formula's by 9.7%. In its changes between pairs, of a mean 0.61 Å, r²SCAN is off by 21% (the mark was a third), with the right sign in 219 of the 222 over 0.1 Å.", "doubts": ["Some of these results are doubtful; see the notes after them."], "free_atoms_in_r²SCAN": {"Fe": {"spin": 4, "highest_filled_level_eV": -4.53}, "As": {"spin": 3, "highest_filled_level_eV": -6.31}}, "energies_eV": [{"distance_Å": 0.25, "r²SCAN": 8972.4, "LDA": 8951.5, "PBE0": 8968.1, "ωB97M-V": 8972.7, "Hartree–Fock": 8981.9, "ZBL": 9138.8, "Kr–C": 9103.9, "Molière": 9075.1}, {"distance_Å": 0.3, "r²SCAN": 5854.7, "LDA": 5837.4, "PBE0": 5850.9, "ωB97M-V": 5855.2, "Hartree–Fock": 5861.4, "ZBL": 5939.9, "Kr–C": 5968.3, "Molière": 6149.2}, {"distance_Å": 0.35, "r²SCAN": 4011.7, "LDA": 3997.6, "PBE0": 4009.4, "ωB97M-V": 4012.6, "Hartree–Fock": 4020.2, "ZBL": 4028.7, "Kr–C": 4073.7, "Molière": 4361.2}, {"distance_Å": 0.4, "r²SCAN": 2705.5, "LDA": 2694.8, "PBE0": 2703.4, "ωB97M-V": 2706.2, "Hartree–Fock": 2709.1, "MP2": 2707.0, "CCSD(T)": 2707.1, "ZBL": 2824.9, "Kr–C": 2867.2, "Molière": 3194.6}, {"distance_Å": 0.45, "r²SCAN": 1877.6, "LDA": 1869.2, "PBE0": 1876.2, "ωB97M-V": 1878.5, "Hartree–Fock": 1880.4, "MP2": 1878.4, "CCSD(T)": 1878.6, "ZBL": 2034.7, "Kr–C": 2068.2, "Molière": 2395.4}, {"distance_Å": 0.5, "r²SCAN": 1346.3, "LDA": 1339.3, "PBE0": 1345.4, "ωB97M-V": 1347.3, "Hartree–Fock": 1349.1, "MP2": 1347.3, "CCSD(T)": 1347.5, "ZBL": 1498.0, "Kr–C": 1522.6, "Molière": 1827.5}, {"distance_Å": 0.6, "r²SCAN": 753.8, "LDA": 748.2, "PBE0": 753.7, "ωB97M-V": 755.1, "Hartree–Fock": 759.4, "MP2": 756.8, "CCSD(T)": 757.1, "ZBL": 855.0, "Kr–C": 866.8, "Molière": 1103.3}, {"distance_Å": 0.7, "r²SCAN": 448.4, "LDA": 443.8, "PBE0": 449.0, "ωB97M-V": 450.2, "Hartree–Fock": 455.5, "MP2": 452.5, "CCSD(T)": 452.9, "ZBL": 514.2, "Kr–C": 519.6, "Molière": 688.7}, {"distance_Å": 0.8, "r²SCAN": 270.9, "LDA": 266.8, "PBE0": 271.6, "ωB97M-V": 272.5, "Hartree–Fock": 278.9, "MP2": 274.4, "CCSD(T)": 275.3, "ZBL": 321.4, "Kr–C": 323.8, "Molière": 439.8}, {"distance_Å": 0.9, "r²SCAN": 164.0, "LDA": 160.4, "PBE0": 164.8, "ωB97M-V": 165.4, "Hartree–Fock": 171.7, "MP2": 166.8, "CCSD(T)": 167.7, "ZBL": 207.0, "Kr–C": 207.8, "Molière": 285.5}, {"distance_Å": 1.0, "r²SCAN": 99.93, "LDA": 96.23, "PBE0": 100.7, "ωB97M-V": 101.2, "Hartree–Fock": 107.7, "MP2": 102.3, "CCSD(T)": 102.8, "ZBL": 136.6, "Kr–C": 136.4, "Molière": 187.7}, {"distance_Å": 1.1, "r²SCAN": 61.2, "LDA": 57.55, "PBE0": 62.27, "ωB97M-V": 62.58, "Hartree–Fock": 67.99, "MP2": 61.37, "CCSD(T)": 63.34, "ZBL": 92.08, "Kr–C": 91.14, "Molière": 124.7}, {"distance_Å": 1.2, "r²SCAN": 37.67, "LDA": 34.32, "PBE0": 38.64, "ωB97M-V": 38.84, "Hartree–Fock": 44.28, "MP2": 37.74, "CCSD(T)": 39.46, "ZBL": 63.2, "Kr–C": 61.72, "Molière": 83.53}, {"distance_Å": 1.3, "r²SCAN": 22.9, "LDA": 20.08, "PBE0": 23.77, "ωB97M-V": 23.96, "Hartree–Fock": 29.02, "MP2": 23.14, "CCSD(T)": 24.47, "ZBL": 44.1, "Kr–C": 42.25, "Molière": 56.34}, {"distance_Å": 1.4, "r²SCAN": 13.28, "LDA": 10.61, "PBE0": 14.16, "ωB97M-V": 14.32, "Hartree–Fock": 19.29, "MP2": 13.3, "CCSD(T)": 14.73, "ZBL": 31.23, "Kr–C": 29.16, "Molière": 38.23}, {"distance_Å": 1.5, "r²SCAN": 7.202, "LDA": 4.675, "PBE0": 8.103, "ωB97M-V": 8.253, "Hartree–Fock": 13.06, "MP2": 9.09, "CCSD(T)": 8.695, "ZBL": 22.43, "Kr–C": 20.27, "Molière": 26.07}, {"distance_Å": 1.6, "r²SCAN": 3.389, "LDA": 0.998, "PBE0": 4.285, "ωB97M-V": 4.437, "Hartree–Fock": 8.913, "MP2": 4.717, "CCSD(T)": 4.753, "ZBL": 16.32, "Kr–C": 14.17, "Molière": 17.86}, {"distance_Å": 1.8, "r²SCAN": -0.568, "LDA": -2.438, "PBE0": 0.185, "ωB97M-V": 0.524, "Hartree–Fock": 3.904, "MP2": 1.1, "CCSD(T)": 0.791, "ZBL": 8.937, "Kr–C": 7.02, "Molière": 8.478}, {"distance_Å": 2.0, "r²SCAN": -2.023, "LDA": -3.372, "PBE0": -1.349, "ωB97M-V": -0.966, "Hartree–Fock": 1.669, "MP2": -0.314, "CCSD(T)": -0.693, "ZBL": 5.089, "Kr–C": 3.527, "Molière": 4.074}], "closest_approach": {"about": "The turning point of a head-on collision with that energy in the centre-of-mass frame, by interpolating each method's energies.", "values": [{"energy_eV": 1, "distance_Å": {"r²SCAN": 1.696, "LDA": 1.6, "PBE0": 1.741, "ωB97M-V": 1.762, "MP2": 1.809, "CCSD(T)": 1.783, "ZBL": 2.643, "Kr–C": 2.374, "Molière": 2.391}, "formulas'_errors_in_%_of_r²SCAN's_distance": {"ZBL": 55.8, "Kr–C": 40.0, "Molière": 40.9}, "of_the_methods_but_Hartree–Fock": {"spread_in_%_of_r²SCAN's_distance": 12.3, "against_ZBL": "all stop the atoms closer together"}}, {"energy_eV": 3, "distance_Å": {"r²SCAN": 1.613, "LDA": 1.539, "PBE0": 1.645, "ωB97M-V": 1.654, "Hartree–Fock": 1.863, "MP2": 1.671, "CCSD(T)": 1.666, "ZBL": 2.199, "Kr–C": 2.048, "Molière": 2.084}, "formulas'_errors_in_%_of_r²SCAN's_distance": {"ZBL": 36.3, "Kr–C": 26.9, "Molière": 29.2}, "of_the_methods_but_Hartree–Fock": {"spread_in_%_of_r²SCAN's_distance": 8.2, "against_ZBL": "all stop the atoms closer together"}}, {"energy_eV": 10, "distance_Å": {"r²SCAN": 1.448, "LDA": 1.408, "PBE0": 1.463, "ωB97M-V": 1.466, "Hartree–Fock": 1.57, "MP2": 1.478, "CCSD(T)": 1.474, "ZBL": 1.762, "Kr–C": 1.699, "Molière": 1.755}, "formulas'_errors_in_%_of_r²SCAN's_distance": {"ZBL": 21.6, "Kr–C": 17.3, "Molière": 21.2}, "of_the_methods_but_Hartree–Fock": {"spread_in_%_of_r²SCAN's_distance": 4.8, "against_ZBL": "all stop the atoms closer together"}}, {"energy_eV": 30, "distance_Å": {"r²SCAN": 1.246, "LDA": 1.226, "PBE0": 1.253, "ωB97M-V": 1.254, "Hartree–Fock": 1.292, "MP2": 1.248, "CCSD(T)": 1.258, "ZBL": 1.412, "Kr–C": 1.392, "Molière": 1.463}, "formulas'_errors_in_%_of_r²SCAN's_distance": {"ZBL": 13.3, "Kr–C": 11.7, "Molière": 17.4}, "of_the_methods_but_Hartree–Fock": {"spread_in_%_of_r²SCAN's_distance": 2.6, "against_ZBL": "all stop the atoms closer together"}}, {"energy_eV": 100, "distance_Å": {"r²SCAN": 1.0, "LDA": 0.992, "PBE0": 1.002, "ωB97M-V": 1.002, "Hartree–Fock": 1.016, "MP2": 1.005, "CCSD(T)": 1.006, "ZBL": 1.079, "Kr–C": 1.077, "Molière": 1.155}, "formulas'_errors_in_%_of_r²SCAN's_distance": {"ZBL": 7.9, "Kr–C": 7.7, "Molière": 15.5}, "of_the_methods_but_Hartree–Fock": {"spread_in_%_of_r²SCAN's_distance": 1.3, "against_ZBL": "all stop the atoms closer together"}}, {"energy_eV": 300, "distance_Å": {"r²SCAN": 0.78, "LDA": 0.777, "PBE0": 0.78, "ωB97M-V": 0.781, "Hartree–Fock": 0.785, "MP2": 0.782, "CCSD(T)": 0.783, "ZBL": 0.815, "Kr–C": 0.817, "Molière": 0.888}, "formulas'_errors_in_%_of_r²SCAN's_distance": {"ZBL": 4.6, "Kr–C": 4.8, "Molière": 14.0}, "of_the_methods_but_Hartree–Fock": {"spread_in_%_of_r²SCAN's_distance": 0.7, "against_ZBL": "all stop the atoms closer together"}}, {"energy_eV": 1000, "distance_Å": {"r²SCAN": 0.549, "LDA": 0.548, "PBE0": 0.549, "ωB97M-V": 0.55, "Hartree–Fock": 0.55, "MP2": 0.55, "CCSD(T)": 0.55, "ZBL": 0.571, "Kr–C": 0.574, "Molière": 0.62}, "formulas'_errors_in_%_of_r²SCAN's_distance": {"ZBL": 3.9, "Kr–C": 4.4, "Molière": 12.9}, "of_the_methods_but_Hartree–Fock": {"spread_in_%_of_r²SCAN's_distance": 0.3, "against_ZBL": "all stop the atoms closer together"}}, {"energy_eV": 3000, "distance_Å": {"r²SCAN": 0.3866, "LDA": 0.3862, "PBE0": 0.3865, "ωB97M-V": 0.3867, "Hartree–Fock": 0.3868, "ZBL": 0.3912, "Kr–C": 0.3933, "Molière": 0.4106}, "formulas'_errors_in_%_of_r²SCAN's_distance": {"ZBL": 1.2, "Kr–C": 1.7, "Molière": 6.2}, "of_the_methods_but_Hartree–Fock": {"spread_in_%_of_r²SCAN's_distance": 0.1, "against_ZBL": "all stop the atoms closer together"}}]}, "momentum_transfer_cross_section": {"about": "The classical scattering integral of 1 − cos θ over the impact area, at that energy in the centre-of-mass frame, by our own quadrature. A calculated curve counts only where it's positive, so the pair's attraction is left out. The nuclear stopping is the energy that the moving atom loses to one at rest, integrated over the impact area, and so is that area times half its loss in a head-on collision. It's for the elements' mean masses, and leaves out electronic stopping.", "values": [{"energy_eV": 100, "area_Å²": {"r²SCAN": 3.64, "LDA": 3.57, "PBE0": 3.65, "ωB97M-V": 3.66, "MP2": 3.63, "CCSD(T)": 3.67, "ZBL": 4.31, "Kr–C": 4.28, "Molière": 4.85}, "formulas'_errors_in_%_of_r²SCAN's_area": {"ZBL": 18.5, "Kr–C": 17.7, "Molière": 33.5}, "nuclear_stopping": {"Fe on As": {"energy_in_the_laboratory_eV": 175, "eV_Å²": {"r²SCAN": 311.0, "ZBL": 368.0}}, "As on Fe": {"energy_in_the_laboratory_eV": 234, "eV_Å²": {"r²SCAN": 417.0, "ZBL": 494.0}}}}, {"energy_eV": 300, "area_Å²": {"r²SCAN": 2.29, "LDA": 2.27, "PBE0": 2.29, "ωB97M-V": 2.29, "MP2": 2.3, "CCSD(T)": 2.3, "ZBL": 2.54, "Kr–C": 2.55, "Molière": 2.99}, "formulas'_errors_in_%_of_r²SCAN's_area": {"ZBL": 10.9, "Kr–C": 11.3, "Molière": 30.6}, "nuclear_stopping": {"Fe on As": {"energy_in_the_laboratory_eV": 524, "eV_Å²": {"r²SCAN": 586.0, "ZBL": 650.0}}, "As on Fe": {"energy_in_the_laboratory_eV": 702, "eV_Å²": {"r²SCAN": 786.0, "ZBL": 872.0}}}}, {"energy_eV": 1000, "area_Å²": {"r²SCAN": 1.21, "LDA": 1.2, "PBE0": 1.21, "ωB97M-V": 1.21, "MP2": 1.21, "CCSD(T)": 1.21, "ZBL": 1.3, "Kr–C": 1.31, "Molière": 1.55}, "formulas'_errors_in_%_of_r²SCAN's_area": {"ZBL": 7.6, "Kr–C": 8.5, "Molière": 28.4}, "nuclear_stopping": {"Fe on As": {"energy_in_the_laboratory_eV": 1745, "eV_Å²": {"r²SCAN": 1030.0, "ZBL": 1110.0}}, "As on Fe": {"energy_in_the_laboratory_eV": 2342, "eV_Å²": {"r²SCAN": 1380.0, "ZBL": 1490.0}}}}, {"energy_eV": 3000, "area_Å²": {"r²SCAN": 0.607, "LDA": 0.605, "PBE0": 0.606, "ωB97M-V": 0.607, "ZBL": 0.639, "Kr–C": 0.646, "Molière": 0.734}, "formulas'_errors_in_%_of_r²SCAN's_area": {"ZBL": 5.3, "Kr–C": 6.5, "Molière": 20.9}, "nuclear_stopping": {"Fe on As": {"energy_in_the_laboratory_eV": 5236, "eV_Å²": {"r²SCAN": 1550.0, "ZBL": 1640.0}}, "As on Fe": {"energy_in_the_laboratory_eV": 7025, "eV_Å²": {"r²SCAN": 2090.0, "ZBL": 2200.0}}}}]}, "electronic_states": {"about": "In r²SCAN. The screening is the energy as a share of the bare nuclei's repulsion. The spin is the excess of electrons with one spin over those with the other, or 2S. Where S² is well over S(S + 1), the determinant mixes several spin states, and its spin needn't be the true ground state's. Other methods' spins are given where their lowest configuration's differs. A dipole is positive if the second atom's end is. The next configuration's energy is over the lowest's, and is given only where one that was run lies within 1 eV. It has to differ in its numbers of σ, π, δ or φ electrons, or of doubly filled orbitals.", "values": [{"distance_Å": 0.25, "screening": 0.182, "electrons": "24 σ, 24 π, 11 δ", "spin": 1, "S²": 0.76, "highest_filled_level_eV": -3.65, "dipole_D": -1.74, "spin_in_other_methods": {"Hartree–Fock": 3}, "next_configuration_eV": 0.47, "starts_tried": 17}, {"distance_Å": 0.3, "screening": 0.142, "electrons": "25 σ, 24 π, 10 δ", "spin": 3, "S²": 3.75, "highest_filled_level_eV": -4.63, "dipole_D": -0.55, "next_configuration_eV": 0.99, "starts_tried": 17}, {"distance_Å": 0.35, "screening": 0.114, "electrons": "26 σ, 24 π, 9 δ", "spin": 1, "S²": 0.75, "highest_filled_level_eV": -2.01, "dipole_D": 0.54, "next_configuration_eV": 0.47, "starts_tried": 10}, {"distance_Å": 0.4, "screening": 0.0876, "electrons": "27 σ, 24 π, 8 δ", "spin": 1, "S²": 0.76, "highest_filled_level_eV": -2.71, "dipole_D": 1.06, "starts_tried": 9}, {"distance_Å": 0.45, "screening": 0.0684, "electrons": "27 σ, 24 π, 8 δ", "spin": 1, "S²": 0.76, "highest_filled_level_eV": -2.45, "dipole_D": 1.31, "next_configuration_eV": 0.7, "starts_tried": 8}, {"distance_Å": 0.5, "screening": 0.0545, "electrons": "27 σ, 24 π, 8 δ", "spin": 1, "S²": 0.76, "highest_filled_level_eV": -2.23, "dipole_D": 1.44, "next_configuration_eV": 0.19, "starts_tried": 9}, {"distance_Å": 0.6, "screening": 0.0366, "electrons": "26 σ, 25 π, 8 δ", "spin": 1, "S²": 0.76, "highest_filled_level_eV": -3.0, "dipole_D": 2.08, "starts_tried": 10}, {"distance_Å": 0.7, "screening": 0.0254, "electrons": "25 σ, 26 π, 8 δ", "spin": 3, "S²": 3.76, "highest_filled_level_eV": -5.36, "dipole_D": 0.91, "starts_tried": 12}, {"distance_Å": 0.8, "screening": 0.0175, "electrons": "25 σ, 26 π, 8 δ", "spin": 3, "S²": 3.75, "highest_filled_level_eV": -5.17, "dipole_D": 0.8, "next_configuration_eV": 0.86, "starts_tried": 11}, {"distance_Å": 0.9, "screening": 0.0119, "electrons": "25 σ, 26 π, 8 δ", "spin": 3, "S²": 3.76, "highest_filled_level_eV": -5.28, "dipole_D": 0.23, "starts_tried": 13}, {"distance_Å": 1.0, "screening": 0.00809, "electrons": "25 σ, 26 π, 8 δ", "spin": 3, "S²": 3.76, "highest_filled_level_eV": -4.55, "dipole_D": -0.74, "spin_in_other_methods": {"LDA": 1}, "next_configuration_eV": 0.17, "starts_tried": 21}, {"distance_Å": 1.1, "screening": 0.00545, "electrons": "27 σ, 24 π, 8 δ", "spin": 1, "S²": 0.75, "highest_filled_level_eV": -3.82, "dipole_D": 1.7, "spin_in_other_methods": {"Hartree–Fock": 5}, "next_configuration_eV": 0.08, "starts_tried": 22}, {"distance_Å": 1.2, "screening": 0.00366, "electrons": "27 σ, 24 π, 8 δ", "spin": 1, "S²": 0.75, "highest_filled_level_eV": -3.89, "dipole_D": 0.75, "spin_in_other_methods": {"Hartree–Fock": 5}, "next_configuration_eV": 0.14, "starts_tried": 40}, {"distance_Å": 1.3, "screening": 0.00241, "electrons": "28 σ, 24 π, 7 δ", "spin": 1, "S²": 0.77, "highest_filled_level_eV": -4.41, "dipole_D": 0.3, "spin_in_other_methods": {"Hartree–Fock": 5}, "next_configuration_eV": 0.08, "starts_tried": 43}, {"distance_Å": 1.4, "screening": 0.0015, "electrons": "28 σ, 24 π, 7 δ", "spin": 1, "S²": 0.79, "highest_filled_level_eV": -4.58, "dipole_D": -0.27, "spin_in_other_methods": {"Hartree–Fock": 5}, "next_configuration_eV": 0.3, "starts_tried": 43}, {"distance_Å": 1.5, "screening": 0.000874, "electrons": "28 σ, 24 π, 7 δ", "spin": 1, "S²": 0.82, "highest_filled_level_eV": -4.65, "dipole_D": -0.71, "spin_in_other_methods": {"Hartree–Fock": 5}, "next_configuration_eV": 0.29, "starts_tried": 39}, {"distance_Å": 1.6, "screening": 0.000439, "electrons": "28 σ, 24 π, 7 δ", "spin": 1, "S²": 0.91, "highest_filled_level_eV": -4.67, "dipole_D": -1.07, "spin_in_other_methods": {"Hartree–Fock": 3, "MP2": 5}, "next_configuration_eV": 0.16, "starts_tried": 39}, {"distance_Å": 1.8, "screening": -8.27e-05, "electrons": "27 σ, 26 π, 6 δ", "spin": 5, "S²": 8.82, "highest_filled_level_eV": -5.06, "dipole_D": -2.77, "spin_in_other_methods": {"LDA": 1, "ωB97M-V": 1, "Hartree–Fock": 3, "CCSD(T)": 1}, "next_configuration_eV": 0.06, "starts_tried": 41}, {"distance_Å": 2.0, "screening": -0.000328, "electrons": "27 σ, 26 π, 6 δ", "spin": 5, "S²": 8.86, "highest_filled_level_eV": -5.04, "dipole_D": -3.24, "spin_in_other_methods": {"LDA": 3, "ωB97M-V": 1, "Hartree–Fock": 3}, "next_configuration_eV": 0.1, "starts_tried": 43}]}, "convergence_with_the_basis": [{"distance_Å": 0.4, "r²SCAN_eV": {"double_zeta": 2740.7, "triple_zeta": 2705.5, "quadruple_zeta": 2703.1}, "triple_over_quadruple_in_%": 0.1}, {"distance_Å": 0.8, "r²SCAN_eV": {"double_zeta": 273.9, "triple_zeta": 270.9, "quadruple_zeta": 270.4}, "triple_over_quadruple_in_%": 0.2}, {"distance_Å": 1.2, "r²SCAN_eV": {"double_zeta": 37.97, "triple_zeta": 37.67, "quadruple_zeta": 37.6}, "triple_over_quadruple_in_%": 0.2}, {"distance_Å": 1.6, "r²SCAN_eV": {"double_zeta": 3.413, "triple_zeta": 3.389, "quadruple_zeta": 3.368}, "triple_over_quadruple_in_%": 0.6}], "against_VASP": {"about": "How close VASP's PAW files can come. These are other runs than those above: r²SCAN without spin and with Fermi smearing of 0.3 eV, for the pair and its atoms, so that both codes treat spin and occupations alike. The values are free energies. VASP had its PBE-made files, a cubic box of 11 Å and the stated cutoff. Its error is against PySCF with all electrons, and includes those of its frozen cores, its overlapping spheres, its cutoff and its box, and that of PySCF's basis. The box's reached 3.5% in tests with Cs, at 3 eV. VASP's error is given as a percentage only where the all-electron repulsion is over 3 eV. A null is a run that didn't converge or finish, as VASP's may not where its spheres overlap far.", "values": [{"distance_Å": 0.9, "all_electrons_eV": 160.5, "VASP_eV": {"Fe and As at 400 eV": 62.12, "Fe_pv and As_d at 400 eV": 152.3, "Fe_sv_GW and As_sv_GW at 900 eV": 172.1}, "error_in_%": {"Fe and As at 400 eV": -61.3, "Fe_pv and As_d at 400 eV": -5.2, "Fe_sv_GW and As_sv_GW at 900 eV": 7.2}}, {"distance_Å": 1.0, "all_electrons_eV": 95.88, "VASP_eV": {"Fe and As at 400 eV": 41.53, "Fe_pv and As_d at 400 eV": 77.81, "Fe_sv_GW and As_sv_GW at 900 eV": 94.17}, "error_in_%": {"Fe and As at 400 eV": -56.7, "Fe_pv and As_d at 400 eV": -18.9, "Fe_sv_GW and As_sv_GW at 900 eV": -1.8}}, {"distance_Å": 1.1, "all_electrons_eV": 56.98, "VASP_eV": {"Fe and As at 400 eV": 28.68, "Fe_pv and As_d at 400 eV": 40.59, "Fe_sv_GW and As_sv_GW at 900 eV": 54.18}, "error_in_%": {"Fe and As at 400 eV": -49.7, "Fe_pv and As_d at 400 eV": -28.8, "Fe_sv_GW and As_sv_GW at 900 eV": -4.9}}, {"distance_Å": 1.2, "all_electrons_eV": 33.53, "VASP_eV": {"Fe and As at 400 eV": 19.79, "Fe_pv and As_d at 400 eV": 22.53, "Fe_sv_GW and As_sv_GW at 900 eV": 31.99}, "error_in_%": {"Fe and As at 400 eV": -41.0, "Fe_pv and As_d at 400 eV": -32.8, "Fe_sv_GW and As_sv_GW at 900 eV": -4.6}}, {"distance_Å": 1.3, "all_electrons_eV": 18.84, "VASP_eV": {"Fe and As at 400 eV": 12.78, "Fe_pv and As_d at 400 eV": 13.01, "Fe_sv_GW and As_sv_GW at 900 eV": 18.29}, "error_in_%": {"Fe and As at 400 eV": -32.1, "Fe_pv and As_d at 400 eV": -30.9, "Fe_sv_GW and As_sv_GW at 900 eV": -2.9}}, {"distance_Å": 1.4, "all_electrons_eV": 9.476, "VASP_eV": {"Fe and As at 400 eV": 7.103, "Fe_pv and As_d at 400 eV": 7.117, "Fe_sv_GW and As_sv_GW at 900 eV": 9.364}, "error_in_%": {"Fe and As at 400 eV": -25.0, "Fe_pv and As_d at 400 eV": -24.9, "Fe_sv_GW and As_sv_GW at 900 eV": -1.2}}, {"distance_Å": 1.5, "all_electrons_eV": 3.524, "VASP_eV": {"Fe and As at 400 eV": 2.725, "Fe_pv and As_d at 400 eV": 2.969, "Fe_sv_GW and As_sv_GW at 900 eV": 3.528}, "error_in_%": {"Fe and As at 400 eV": -22.7, "Fe_pv and As_d at 400 eV": -15.7, "Fe_sv_GW and As_sv_GW at 900 eV": 0.1}}, {"distance_Å": 1.6, "all_electrons_eV": -0.209, "VASP_eV": {"Fe and As at 400 eV": -0.428, "Fe_pv and As_d at 400 eV": -0.093, "Fe_sv_GW and As_sv_GW at 900 eV": -0.192}}, {"distance_Å": 1.8, "all_electrons_eV": -3.773, "VASP_eV": {"Fe and As at 400 eV": -3.784, "Fe_pv and As_d at 400 eV": -3.643, "Fe_sv_GW and As_sv_GW at 900 eV": -3.767}}, {"distance_Å": 2.0, "all_electrons_eV": -4.668, "VASP_eV": {"Fe and As at 400 eV": -4.667, "Fe_pv and As_d at 400 eV": -4.632, "Fe_sv_GW and As_sv_GW at 900 eV": -4.659}}, {"distance_Å": 2.2, "all_electrons_eV": -4.455, "VASP_eV": {"Fe and As at 400 eV": -4.443, "Fe_pv and As_d at 400 eV": -4.434, "Fe_sv_GW and As_sv_GW at 900 eV": -4.446}}]}, "notes_on_the_results": {"doubts": ["At 1 Å a coupled-cluster amplitude is over 0.25, so one determinant describes the pair poorly, and MP2 and CCSD(T) are less sure there."]}, "run_times": ["a free atom's levels in PySCF, in r²SCAN and then Hartree–Fock, to choose its frozen core, 2 runs (1 atoms): 3 to 9 s each on 16 vCPUs (AMD EPYC, Intel Xeon).", "all-electron runs of a free atom in PySCF: a search of its configurations in r²SCAN, and then LDA, PBE0, ωB97M-V, Hartree–Fock, MP2 and CCSD(T), 2 runs (1 atoms): 23 to 88 s each on 16 vCPUs (AMD EPYC).", "all-electron runs of the pair at each distance in PySCF: a search of its configurations in r²SCAN, and then LDA, PBE0, ωB97M-V, Hartree–Fock, MP2 and CCSD(T) (2 atoms): 2,336 s on 32 vCPUs (AMD EPYC).", "a search of the pair's configurations, in all-electron Hartree–Fock in PySCF (2 atoms): 1,852 s on 16 vCPUs (Intel Xeon).", "all-electron runs of a free atom in PySCF, from each high-spin filling of its s and d orbitals: r²SCAN, LDA, PBE0, ωB97M-V, Hartree–Fock, MP2 and CCSD(T) (1 atoms): 106 s on 16 vCPUs (AMD EPYC).", "all-electron r²SCAN single points without spin in PySCF, of the pair and its atoms (2 atoms): 256 s on 16 vCPUs (Intel Xeon)."]}